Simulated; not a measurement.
{"formula": "BiInS3", "space_group": "P2_1/m", "property": "point defect", "of": {"defect": "Bi on In's site"}, "method": {"name": "HSE06 supercell at one k-point, with the atoms held where r²SCAN+rVV10 left them after a search in PBEsol, and corrected for its size", "program": "VASP 6.6.1, with our DFT code for the band gap and the permittivities, and pydefect 0.10.1 for the correction", "known_error": "This sort of defect wasn't checked systematically, but donors' levels deeper than 0.1 eV were 0.3 eV from measured ones on average, and anion vacancies' 0.5 eV."}, "notes": ["Charges from +2 to 0 were calculated, in a supercell of 50 atoms whose images lie 10.2 Å apart. There, at one mean-value k-point, away from Γ, VASP relaxed ten defect structures with PBEsol, and then, with r²SCAN+rVV10, the best at each charge that the defect held. A relaxation stops, often at its first step in the second functional, once it is predicted to gain under 4 meV more in the first or 8 meV in the second, and that gain is counted. One that runs out of steps may have up to 50 meV left. The size correction (after Kumagai and Oba) uses a static permittivity of 14 to 48 by axis.", "Only the nearest neighbours are listed, so longer bonds may be left out.", "The remaining notes are on the crystal's structure and ground state.", "Without spin–orbit coupling, the gap in r²SCAN+rVV10 of a compound of Pb, Bi or Po can be far wider than the real one, as it is in PbTe and Bi₂Te₃.", "With spin–orbit coupling a gap in r²SCAN+rVV10 is usually too narrow, so it needn't be nearer the real one than the gap without."], "caution": "Some of these results are doubtful; see the notes after them.", "structure": {"cell": {"a": 6.535, "b": 3.887, "c": 9.791, "beta": 92.66}, "sites": [["Bi", "2e", 0.1092, 0.25, 0.3512], ["In", "2e", 0.7436, 0.25, 0.9946], ["S", "2e", 0.0713, 0.25, 0.851], ["S", "2e", 0.4269, 0.25, 0.1474], ["S", "2e", 0.748, 0.25, 0.4799]], "relaxed_in": "r²SCAN+rVV10", "starting_structure": "a calculated one from the Materials Project"}, "values": {"host_band_gap_eV": 1.97, "stable_charges": null, "transition_levels": null}, "ground_state": {"method": "r²SCAN+rVV10", "program": "our DFT code", "energy_above_hull_meV_per_atom": 29, "magnetic_order": "none"}, "notes_on_the_results": {"notes": ["VASP then ran HSE06 on two of the defect's structures and on the perfect cell, with the atoms held. Those are the states that were stable in r²SCAN or might become so, and the hybrid hasn't tested any other charge. The valence-band top is the perfect cell's highest level, moved by r²SCAN's step from its k-point to the true top, and the gap of 2.0 eV is HSE06's by our DFT code. These values leave out spin–orbit coupling, which narrows the ground state's gap by 0.50 eV.", "A charge of +2 isn't counted, since its last carriers are probably the band's own, which only so small a cell holds near the defect.", "As the Fermi level rises through the gap, the defect's charge seems to go from +2 to 0. (+2/0) isn't settled: at a charge of +1, not every starting structure settled in the search for a distortion that traps its electron. Whatever that state's energy, the charges +2 and 0 cross 0.12 eV above the valence-band top and 1.85 eV below the conduction-band bottom. The charge of 0 may not be stable at all, since the state at a charge of +1 may lie lower. No negative state was found to be stable in the gap.", "Counting from the valence-band top, the study from r²SCAN+rVV10's energies, in the same gap, has no level in the gap.", "At a charge of +2, it has 6 S at 2.67 to 2.77 Å, where In had 6 S at 2.61 to 2.71 Å. At a charge of 0, it has 6 S at 2.74 to 2.85 Å, where In had 6 S at 2.61 to 2.71 Å.", "At a charge of +2 a carrier has a wide orbital, which in so small a cell gains up to 0.11 eV too much by exchange with itself, so it may be bound that much less.", "No run was made at a negative charge, since the search stops where PBEsol shows no level of the defect's own for more electrons, so such a state isn't ruled out. Not every starting structure settled in the search for a distortion that traps an electron at a charge of +2, so a lower state at a charge of +1 may have been missed.", "The remaining notes are on the crystal's structure and ground state.", "The crystal lies 29 meV per atom above another structure of this formula, one built by analogy with a form of InSbS₃, in space group Pnma."]}, "run_times": {"this_property": ["Our DFT code, r²SCAN single point, 2 runs (10 atoms): 7 s (36 k-points) and 39 s (150 k-points) on 4 vCPUs.", "Our DFT code, r²SCAN single point with band energies (10 atoms, 36 k-points, bands at 102 k-points): 7 s on 16 vCPUs (Intel Xeon).", "Our DFT code, r²SCAN single point with band energies, 4 runs (10 atoms): from 8 s (72 k-points, bands at 4 k-points) to 15 s (36 k-points, bands at 46 k-points) on 4 vCPUs (Intel Xeon), summing to 48 s.", "Our DFT code, HSE06 single point with band energies (10 atoms, 36 k-points, bands at 5 k-points): 73 s on 16 vCPUs (AMD EPYC).", "Our DFT code, r²SCAN DFPT Γ-point phonons, permittivity and Born charges with their ground state (10 atoms, 60 k-points, further k-points of its own for the field's response): 84 s on 4 vCPUs (AMD EPYC 9R45).", "pydefect, finite-size charge corrections, 8 runs: 2 to 3 s each on 4 vCPUs, summing to 17 s.", "Its runs, timed or not, include those on the perfect crystal, and the semilocal search for the defect's structures."]}}